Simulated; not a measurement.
{"formula": "SnSbBS4", "space_group": "P2_1", "property": "spin–orbit splittings at the band edges", "method": {"name": "r²SCAN with spin–orbit coupling", "program": "dft", "known_error": "In our tests on 11 semiconductors with no atom heavier than tellurium, r²SCAN's split-off energies were typically 5% under the measured ones (in Carrier and Wei, arXiv:cond-mat/0403409), while its gaps are usually too narrow, and its spin splittings have had only one test against measurement (Sakano et al., arXiv:1205.3005)."}, "notes": ["The bands, and so the gap, were made self-consistent with spin–orbit coupling, with no atom moved.", "Coordinates of k are in the reciprocal axes of the conventional cell.", "The remaining notes are on the crystal's structure and ground state.", "The gap in r²SCAN+rVV10 is typically 20 to 30% too narrow, by our tests."], "structure": {"cell": {"a": 5.976, "b": 6.22, "c": 9.264, "beta": 108.03}, "sites": [["Sn", "2a", 0.2311, 0, 0.4376], ["Sb", "2a", 0.1975, 0.9277, 0.8389], ["B", "2a", 0.3386, 0.4254, 0.8007], ["S", "2a", 0.0586, 0.4209, 0.8367], ["S", "2a", 0.0884, 0.411, 0.4205], ["S", "2a", 0.4872, 0.1786, 0.7814], ["S", "2a", 0.4945, 0.6712, 0.7931]], "relaxed_in": "r²SCAN+rVV10", "starting_structure": "a guess, made by putting other elements into another crystal's structure, and relaxing or resizing it with learned potentials"}, "values": {"r²SCAN_gap_without_the_coupling_eV": 1.82, "r²SCAN_gap_with_the_coupling_eV": 1.8, "valence_top_at": "near k = (0.48, 0, −0.27)", "conduction_bottom_at": "near k = (0.15, 0, −0.2)", "valence_spin_splitting_meV": 5, "conduction_spin_splitting_meV": 23}, "ground_state": {"method": "r²SCAN+rVV10", "program": "dft", "energy_above_hull_meV_per_atom": 0, "magnetic_order": "none"}, "notes_on_the_results": {"notes": ["Without the coupling, neither edge is a threefold level that lies clear of the other bands, so no split-off energy is given.", "Spins at the valence edge: the band's two branches lie 4.7 meV apart. The edge lies 0.158 Å⁻¹ from the zone-boundary point k = (0.5, 0, −0.5), where time reversal makes them meet, and 24 meV higher than the band there. That is more than the splitting, so the edge has been moved by something else, and no linear coefficient describes it.", "Spins at the conduction edge: the band's two branches lie 23 meV apart. The edge lies 0.180 Å⁻¹ from Γ, where time reversal makes them meet, and 76 meV lower than the band there. That is more than the splitting, so the edge has been moved by something else, and no linear coefficient describes it. Close to Γ the band's branches part by 2αk, with α of 0.12 eV Å along [0 1 0], 0.09 along [1 0 −2], and next to nothing at right angles to both, which doesn't count as the edge's."]}, "run_times": {"this_property": ["r²SCAN single point, 2 runs (14 atoms): 10 s (30 k-points) and 31 s (120 k-points) on 4 vCPUs (AMD EPYC).", "r²SCAN single point with band energies (14 atoms, 30 k-points, bands at 101 k-points): 16 s on 16 vCPUs (AMD EPYC).", "r²SCAN single point with band energies, 2 runs (14 atoms, 30 k-points): 20 s (bands at 20 k-points) and 23 s (bands at 36 k-points) on 4 vCPUs (AMD EPYC).", "r²SCAN+SOC single point with band energies (14 atoms, 30 k-points, with a search for the band edges over many further k-points): 74 s on 16 vCPUs (AMD EPYC).", "Together these used 30 vCPU-minutes."]}}